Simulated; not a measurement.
{"formula": "CuFeO2", "space_group": "R-3m", "property": "the optical frequencies, with the atoms that move in each", "method": {"name": "lattice dynamics at Γ, starting from the crystal as relaxed in BEEF-vdW", "program": "VASP 6.6.1", "run_in": "BEEF-vdW", "as_run": ["VASP calculated the vibrations at Γ from displacements in BEEF-vdW, for the relaxed crystal, in its magnetic order and averaged over that order's domains."], "in_general": "The harmonic frequencies at the zone centre of the primitive cell are calculated in the ground state's own method and magnetic order, for a metal or an insulator. They leave out the longitudinal shift, anharmonicity and the rest of the zone, so they can't show that a crystal is stable. Against 15 or more crystals' measurements, r²SCAN's and HSE06's highest frequency was typically 2 or 3% off, more if soft. Our DFT code gives the force constants, or VASP the forces on displaced atoms, from which our own scripts take them. The scripts impose the crystal's symmetry and the acoustic sum rule, and find the modes."}, "notes": ["VASP calculated the vibrations at Γ from displacements in BEEF-vdW, for the relaxed crystal, in its magnetic order and averaged over that order's domains."], "structure": {"cell": {"a": 3.087, "c": 17.294}, "sites": [["Cu", "3a", 0, 0, 0], ["Fe", "3b", 0, 0, 0.5], ["O", "6c", 0, 0, 0.107]], "relaxed_in": "BEEF-vdW", "starting_structure": "a measured one from the Crystallography Open Database"}, "values": {"lowest_optical_vibration_at_Γ_in_cm⁻¹": 106, "highest_vibration_at_Γ_without_the_longitudinal_shift_in_cm⁻¹": 614}, "notes_on_the_results": {"notes": ["Optical vibrations at Γ in cm⁻¹, each with the element that has the largest share of its kinetic energy: 106 (×2, 51% Cu), 249 (×2, 78% O), 287 (×2, 100% O), 291 (61% Fe), 560 (75% O), 614 (100% O). In a polar crystal these are the transverse frequencies.", "Each element's frequency in cm⁻¹, if one of its atoms moved in every primitive cell, all in step, with the other atoms held, as a root mean square over sites and directions: Cu 203, Fe 171 and O 382. That leaves out the forces between an atom and its own copies, the nearest 3.1 Å away, so an atom that moved alone could be far faster. The root mean square of all the frequencies at Γ, with the three acoustic ones as zero, is 301 cm⁻¹."]}, "run_times": {"this_calculation": ["VASP, BEEF-vdW forces in one displaced cell for Γ phonons, 14 runs (16 atoms, 192 k-points, spin-polarised): 14 to 26 min each on 16 vCPUs, summing to 5.1 h."]}}